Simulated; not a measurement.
{"formula": "Na3LiU2S6", "space_group": "C2/m", "property": "electric field gradients and quadrupole couplings", "method": {"name": "r²SCAN", "program": "dft", "known_error": "In our tests on 74 crystals, none a known magnet or with a U, 83 quadrupole couplings lay typically 10% from the measured ones, but small ones can be far off, and in four salts with nearly degenerate d orbitals Fe's Mössbauer splittings were mostly 1.6 to 3 times too large."}, "notes": ["The gradients are for atoms at rest. Vzz is the tensor's principal value of largest size. A coupling is the size of eQVzz/h, for the isotope's tabulated quadrupole moment Q (Stone, IAEA, INDC(NDS)-0833, 2021). A site's number counts its element's sites in the structure's order.", "Spin–orbit coupling is left out, which can move the gradients at and beside U. In our tests it moved some heavy elements' by next to nothing, and Bi's in Bi₂Se₃ by over half.", "The gradients are those of the magnetic state, whose order, uneven filling of the orbitals or slight distortion can give a site a gradient or an asymmetry that the structure's symmetry forbids. Where it makes a site's atoms differ, the largest is given. An NQR line leaves out the hyperfine field of that order, which would split it.", "The remaining notes are on the crystal's structure and ground state.", "A partly filled 5f shell has several states in r²SCAN, and a calculation can end in one that is up to 0.1 eV per atom above the lowest, with another gap and another ranking of the magnetic orders.", "The ground state's moments on uranium are the spins alone, without the orbital moments that spin–orbit coupling brings. The real moments on uranium, and their order, may be quite different, or they may vanish.", "r²SCAN puts the filled 5f levels of uranium too high and the empty ones too low, which can close a gap, and then makes its magnetic order unreliable.", "The ground state's two gaps alone don't show whether spin–orbit coupling has inverted the bands.", "r²SCAN can give a metal moments that are too large, or that the real one lacks, and can choose the wrong order."], "caution": "Some of these results are doubtful; see the notes after them.", "structure": {"cell": {"a": 6.898, "b": 11.937, "c": 6.955, "beta": 109.3}, "sites": [["Na", "2a", 0, 0, 0], ["Na", "4g", 0, 0.3387, 0], ["Li", "2d", 0, 0.5, 0.5], ["U", "4h", 0, 0.1672, 0.5], ["S", "4i", 0.2306, 0, 0.7276], ["S", "8j", 0.2488, 0.3272, 0.727]], "relaxed_in": "r²SCAN", "starting_structure": "a calculated one, made by putting other elements into a structure from the Materials Project or the Crystallography Open Database and relaxing it with the learned potential PET-OMat"}, "values": {"sites": {"Na1": {"Vzz_1e21_V_per_m2": -0.54, "asymmetry": 0.04, "Vzz_axis": "at 12° to its shortest bond (to S)", "isotope": "23Na", "quadrupole_coupling_size_MHz": 1.35, "highest_NQR_line_MHz": 0.676}, "Na2": {"Vzz_1e21_V_per_m2": -0.3, "asymmetry": 0.81, "Vzz_axis": "at 44° to its shortest bond (to S)", "isotope": "23Na", "quadrupole_coupling_size_MHz": 0.747, "highest_NQR_line_MHz": 0.412}, "Li": {"Vzz_1e21_V_per_m2": 0.03}, "U": {"Vzz_1e21_V_per_m2": null}, "S1": {"Vzz_1e21_V_per_m2": 0.52, "asymmetry": 0.2, "isotope": "33S", "quadrupole_coupling_size_MHz": 0.877, "highest_NQR_line_MHz": 0.441}, "S2": {"Vzz_1e21_V_per_m2": 0.71, "asymmetry": 0.04, "isotope": "33S", "quadrupole_coupling_size_MHz": 1.2, "highest_NQR_line_MHz": 0.599}}}, "ground_state": {"method": "r²SCAN", "program": "dft", "energy_above_hull_meV_per_atom": 3, "magnetic_order": "ferromagnetic", "kind_of_order_is_decided_in_this_method": false}, "notes_on_the_results": {"notes": ["In 10²¹ V/m², Vzz comes out as +5.39 (asymmetry 0.19) at U. That isn't given as a value, since the f shell may be partly filled, and this calculation can't be relied on for which of its orbitals are filled.", "At Li, S1 and S2, a coarser mesh of k-points may change the gradient by up to a quarter, or by 0.04 × 10²¹ V/m² where it is small.", "At Li the asymmetry comes out as 0.05, and 7Li's coupling and highest NQR line as 0.025 and 0.012 MHz. Only Vzz is given as a value, and it shows only that the gradient is near zero, since in a metal so small a one may be mostly the k-mesh's noise.", "Where the asymmetry is near 1, Vzz's sign and axis say little.", "The remaining notes are on the crystal's structure and ground state.", "The magnetic order is undecided, since the lowest states are too close to rank with confidence.", "The ground state's bands, in r²SCAN, touch or overlap only slightly, and that functional can close a real gap."]}, "run_times": {"this_property": ["r²SCAN single point with electric field gradients, 2 runs (12 atoms, spin-polarised): 2.3 min (7×7×7 k-mesh) and 2.9 min (9×9×9 k-mesh) on 16 vCPUs (Intel Xeon)."]}}